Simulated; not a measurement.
{"formula": "VRh2Pt6", "space_group": "C2/m", "property": "plasma frequency and Fermi velocity", "method": {"name": "r²SCAN", "program": "The DFT code and BoltzTraP2 26.3.1", "known_error": "In our tests on 28 metals, its plasma frequencies missed the measured ones by 13% in the median and were mostly too high, most of all in the magnets Fe and FeSn, at 1.7 and 2.6 times the measured."}, "notes": ["BoltzTraP2 interpolated the bands from 9434 irreducible k-points. The sums over the Fermi surface are at 300 K, without spin–orbit coupling. The plasma frequency is Drude's, unscreened. All electrons are taken to have one mean free path λ, which isn't calculated. Correlations that make electrons heavier are left out.", "These are the figures of the magnetic order that is given, and can change much with that order."], "caution": "The crystal's structure or ground state is in some doubt; see the notes after the results.", "values": {"plasma_frequency_eV": 4.09, "rms_fermi_velocity_1e5_m_per_s": 3.06, "resistivity_times_mean_free_path_1e-16_ohm_m2": 10.1, "lowest_plasma_frequency_eV": 3.91, "highest_plasma_frequency_eV": 4.34, "resistivity_times_mean_free_path_along_best_axis_1e-16_ohm_m2": 9.62, "resistivity_times_mean_free_path_along_worst_axis_1e-16_ohm_m2": 10.6, "spin_polarisation_of_current_percent": -8}, "structure": {"cell": {"a": 8.742, "b": 3.856, "c": 8.274, "beta": 108.66}, "sites": [["V", "2a", 0, 0, 0], ["Rh", "4i", 0.3435, 0, 0.787], ["Pt", "4i", 0.0049, 0, 0.6784], ["Pt", "4i", 0.3313, 0, 0.1059], ["Pt", "4i", 0.334, 0, 0.4476]], "relaxed_in": "r²SCAN", "starting_structure": "a calculated one from the Alexandria database"}, "ground_state": {"method": "r²SCAN", "program": "dft", "energy_above_hull_meV_per_atom": 41, "magnetic_order": "ferrimagnetic"}, "notes_on_the_results": {"notes": ["The plasma frequency is 4.34 eV at 5° from [10−1], 4.01 at 9° from [101] and 3.91 along b, with a root mean square of 4.09.", "The resistivity times λ is 9.62 × 10⁻¹⁶ Ω m² at 2° from [10−1], 10.2 along b and 10.6 at 5° from [101], with a harmonic mean of 10.1.", "The mean plasma frequency is 2.78 eV for the majority spin and 3.00 eV for the minority spin, which add in squares. In these sums the two spins have 0.44 and 0.57 states per eV and atom, with root-mean-square velocities of 3.14 and 2.99 × 10⁵ m/s. With one relaxation time, the current's spin polarisation is 8%, in favour of the minority spin.", "The remaining notes are on the crystal's structure and ground state.", "DFT often gives a metal weak moments that the real one lacks, so this one's may not be real."]}, "run_times": {"this_property": ["r²SCAN single point with band energies, 31 runs (9 atoms, 675 k-points, spin-polarised): from 27 s (bands at 164 k-points) to 47 s (bands at 320 k-points) on 16 vCPUs (AMD EPYC), summing to 20 min.", "BoltzTraP2, band interpolation and Boltzmann transport, 3 runs (9 atoms, 18 bands): from 6 s (164 irreducible k-points) to 13 s (1,101 irreducible k-points) on 4 vCPUs (AMD EPYC), summing to 26 s.", "BoltzTraP2, band interpolation and Boltzmann transport, 2 runs (9 atoms, 18 bands): 31 s (3,232 irreducible k-points) and 5.6 min (9,434 irreducible k-points) on 32 vCPUs.", "Together these used 8.7 vCPU-hours."]}}